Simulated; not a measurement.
{"film": "amorphous In₂O₃ (in cells of 150 atoms)", "defect": "one added H", "series": "Added H atoms in amorphous In₂O₃ (in cells of 150 atoms), from site to site", "method": "Plane-wave PAW DFT in our DFT code, at the one k-point (¼, ¼, ¼) and at the film's own fixed lattice. r²SCAN found the structures, with the middle of a smooth cutoff at 330 eV in the searches and then at 540 eV. HSE06, DD-PBE0 and HISS are single points at those structures, at 510 eV. DD-PBE0 has 1/ε∞ = 0.238 of exact exchange, by the film's calculated ε∞, and HISS is a double range-separated hybrid. An even number of electrons was relaxed without spin, and then tested for a lower magnetic state in r²SCAN, but in the hybrids only at saddles with a narrow gap. \"HSE06, relaxed\" is no single point, but has each structure converged again in HSE06. At each charge DFT relaxed starting structures about the site, and for a full shell that stayed there a learned potential proposed more. The lowest form at the site was taken, which needn't be the lowest in the cell. Where hops were searched, it then settled, step by step, into any lower minimum that it reaches with its electrons kept, either over less than 0.2 eV or, if that minimum is no hop away, by a way no higher than its lowest hop. Values are for the settled form unless they say otherwise. H was searched throughout one sphere, of radius 3.5 Å about an O, so its forms lie at different places. At +1 it's a hydroxyl. At −1 it was searched as H⁻ on metal, and separately as a hydroxyl beside two electrons that metals trap within 4.2 Å of the H, and a level takes the lower of those in each method unless it says otherwise. That second search mostly began by drawing two metals together as the O between them made way, or by making room for a lone pair on any Sn, Sb or Ge. It had no learned potential, hops or settling, so how fast its form arises is unknown, and charge 0 wasn't started from it. A hop moves an O or H by over 1.5 Å to another site, or changes what an H is bonded to. It keeps any trapped electrons at every minimum and saddle on its way, and in r²SCAN has a barrier back of at least 0.15 eV. Its barrier is r²SCAN's highest saddle over the start, with no zero-point energy or correction for images. Where it has several, those within 0.1 eV of that one were tested too, and some lower ones, as where its prefactor is large. Its rate adds the waiting time over any of them that lengthens the wait by a quarter or more in some method. An untested one may still be the slowest. A rate is along that one way, and counts no time in any minimum but the start. A hop's end may fall further. A single hop may be undone, so these aren't the activation energies of diffusion. Climbing-image nudged elastic bands (NEBs) ran towards the likeliest neighbouring minima. A saddle was sought at each hump, and any that converged was relaxed down both sides, until saddles, or NEBs with no hump, joined the two ends, or a few rounds had run. The lowest hops found are given, with each sort of end in turn. Rates are from harmonic transition-state theory with quantum modes and no thermal expansion, times Skodje and Truhlar's tunnelling factor for a parabolic barrier. A prefactor is one saddle's rate divided by exp(−barrier/kT), so it includes the zero-point energy, which the barrier leaves out. Every method's rate has r²SCAN's prefactor, in which any other mode within 15 cm⁻¹ of zero counts as 15. The modes are the whole cell's, at the lower cutoff. Structures and charges are r²SCAN's. A metal counts as bonded to O and to H within 2.65 and 2.45 Å for In. A bond to O is broken or made if it passes that by 0.15 Å on both sides. Coordinates are in Å from the O, the vacant site, the H or the middle of two H.", "film's_making": "The film is modelled by 6 cubic and periodic cells of 150 atoms, with no surface and no hydrogen of their own. They're fully oxidised (In at +3), so no cation dopes them, and they have no carriers. A learned potential cooled each from a melt, at 30 K/ps from 1,900 to 700 K, at no pressure. 6 more of this film's cells were dropped for beginning to crystallise. r²SCAN relaxed the cells to zero pressure, though a cube keeps a shear stress, mostly of 1 to 2 GPa, and aged them: it put a vacancy (neutral, and +2) or a proton at each O, or a hydride beside each metal atom, relaxed, undid that and relaxed again, and kept forms that were over 0.04 eV lower with no O–O or metal–metal bond. A wider search can still find lower ones. A sputtered or ALD film isn't made so, and its structure may differ.", "known_errors": "A random sample of defects was repeated, across some tens of amorphous oxides of In or Sn with various other cations. At the same structures, 55 r²SCAN barriers differed in VASP by 0.04 eV (root mean square; 5% of their mean). Against the RPA at the same structures, 227 barriers differed by 14% of their mean in r²SCAN, 8% in HSE06, 7% in DD-PBE0 and 18% in HISS (root mean squares). On average r²SCAN's were 7% lower, and HISS's 7% higher. The following tests are of the same methods in amorphous In–Ga–Zn oxides, and not in this film. At 34 sites r²SCAN's search was repeated with twice the effort and another seed. Of their 50 lowest barriers, 37 stayed within 0.05 eV. The rest moved by a median of 24%, and three several-fold, mostly as the defect began in another form. At the full cutoff and with opposite finite differences, 12 hops' r²SCAN prefactors moved by 0.08 of a decade (root mean square; 20%), but the harmonic approximation itself wasn't tested. Converged again in cells eight times as large, in r²SCAN at the lower cutoff, 61 barriers moved by 0.10 eV (root mean square; 12% of their mean), and most where the defect rearranges the film widely. Nine more had saddles whose filled level lay over r²SCAN's conduction edge or within 0.3 eV of it, and at least four of those ionised. Even with their electrons kept at the defect, the nine fell by 25% on average (17% in HSE06 at those structures), and two by over 75%. ", "lab_check": "Nothing that this method gives for defects in this film has been checked against measurements. Against six measured amorphous oxides with Sn or Mg, HSE06's gaps were on average 31% too narrow, and HISS's and DD-PBE0's 12 and 15% off (root mean squares). What follows is of the same method in oxides of In, Ga and Zn alone. We found no measurement of single hops in a film, or of H⁻'s, so only H⁺'s long-range diffusion was tested. For H⁺ in crystalline In₂O₃, HSE06's diffusivity at 450 °C was 6 times the measured one, within our bar of 30 times, but its activation energy was 44% (0.21 eV) too high, which misses our bar of 25%. In amorphous InGaZnO₄, HSE06's diffusivity (a geometric mean of eight cells) was off from four measured ones by a factor of 12 (from the logarithms' root mean square), within the bar of 30, being about 12 times too low at 100 °C and 19 times too high at 400. Its activation energy was 54% (0.44 eV) over the slope through those four, which misses the bar of 25%, and the other methods' were 46 to 68% over. The search was widened after the first comparison, in which HSE06 had a factor of 14 and 61%. The four are from one study, by way of a later paper's figure, of films rich in H whose ratio we took to be 1:1:1, and don't lie on one line: deuterium's slope up to 200 °C is 0.89 eV, and H's from 300 °C is 1.29. In crystalline ZnO, where we set no bar as measured slopes disagree, HSE06's diffusivity at 300 °C was about 85 times two measured ones, which traps may lower. Models of films' anneals and transistors' drift that were built on like calculations have missed their tests against measurements.", "cell": {"atoms": "In60 O90", "side_Å": 12.58, "film's_density_g/cm³": 7.01}, "site": "cell 4, site 119, an O that was chosen at random, apart from its cell's others", "charges": [{"charge": "+1", "start": {"hydrogen_is": "a hydroxyl", "hydrogen": [{"nearest_O_Å": 0.998, "next_O_Å": 1.73, "between_those_O_Å": 2.72, "nearest_O's_metals": "In at 2.11 Å (5 O), In at 2.26 Å (6 O), In at 2.36 Å (6 O)", "Bader_charge_e": 0.62}]}, "search": "17 relaxations at neighbouring places, 26 NEBs and 27 saddles", "hops": [{"hop": "the proton moves to another O", "saddles_on_the_way": 2, "H_moves_Å": [2.12], "film's_change": {"furthest_move": "O by 0.54 Å", "move_over_0.5_Å": "1 O", "bonds_broken": "1 In–O", "bonds_made": "1 In–O"}, "saddle": {"its_unstable_mode_moves_most": "H", "hydrogen": [{"nearest_O_Å": 1.132, "next_O_Å": 1.31, "between_those_O_Å": 2.44, "nearest_O's_metals": "In at 2.12 Å (5 O), In at 2.14 Å (5 O), In at 2.27 Å (6 O)", "Bader_charge_e": 0.62}], "atoms_within_3.5_Å_of_the_moving_H_xyz": "H 0.00 0.00 0.00; O -0.54 -0.81 0.57; O 0.54 0.86 -0.84; In -2.12 -0.41 -1.02; In 2.36 0.92 0.25; O 2.27 -1.16 -0.33; In 0.73 -2.53 0.39; In -0.28 2.72 0.19; O -2.26 1.69 -0.21; O -0.34 1.92 2.05; O -0.76 -1.65 -2.19; O 2.05 0.24 2.34; In -2.01 -1.32 2.02; In 1.48 -1.50 -2.35; In 0.34 1.44 -3.05; O -1.76 0.85 -2.83", "imaginary_wavenumber_cm⁻¹": 544}, "end": {"hydrogen_is": "a hydroxyl", "hydrogen": [{"nearest_O_Å": 1.005, "next_O_Å": 1.58, "between_those_O_Å": 2.58, "nearest_O's_metals": "In at 2.15 Å (6 O), In at 2.30 Å (6 O), In at 2.33 Å (6 O)", "Bader_charge_e": 0.62}]}, "end_over_the_start_eV": {"r²SCAN": 0.57, "HSE06": 0.59, "DD-PBE0": 0.59, "HISS": 0.62, "HSE06, relaxed": 0.58}, "barrier_eV": {"r²SCAN": 0.75, "HSE06": 0.8, "DD-PBE0": 0.8, "HISS": 0.88, "HSE06, relaxed": 0.8}, "barrier's_range_across_methods": {"eV": 0.13, "percent_of_their_mean": 16}, "zero-point_change_eV": -0.12, "rates": {"100 °C": {"prefactor_THz": 300.0, "log10_of_the_rate_per_second": {"r²SCAN": 4.3, "HSE06": 3.6, "DD-PBE0": 3.6, "HISS": 2.6, "HSE06, relaxed": 3.7}, "range_in_decades": 1.7, "H's_rate_over_D's": 3.2}, "250 °C": {"prefactor_THz": 110.0, "log10_of_the_rate_per_second": {"r²SCAN": 6.8, "HSE06": 6.3, "DD-PBE0": 6.3, "HISS": 5.6, "HSE06, relaxed": 6.3}, "range_in_decades": 1.2, "H's_rate_over_D's": 2.3}, "400 °C": {"prefactor_THz": 66.0, "log10_of_the_rate_per_second": {"r²SCAN": 8.2, "HSE06": 7.8, "DD-PBE0": 7.8, "HISS": 7.2, "HSE06, relaxed": 7.8}, "range_in_decades": 1.0, "H's_rate_over_D's": 1.9}}}, {"hop": "the proton moves to another O", "saddles_on_the_way": 1, "H_moves_Å": [1.54], "film's_change": {"furthest_move": "O by 0.51 Å", "move_over_0.5_Å": "1 O", "bonds_made": "1 In–O"}, "saddle": {"its_unstable_mode_moves_most": "H", "hydrogen": [{"nearest_O_Å": 1.223, "next_O_Å": 1.24, "between_those_O_Å": 2.42, "nearest_O's_metals": "In at 2.20 Å (6 O), In at 2.20 Å (6 O), In at 2.47 Å (6 O), In at 2.48 Å (5 O)", "Bader_charge_e": 0.6}], "atoms_within_3.5_Å_of_the_moving_H_xyz": "H 0.00 0.00 0.00; O -0.72 0.03 -0.99; O 0.86 0.39 0.80; In 1.30 1.48 -0.90; O 0.87 -2.37 -0.33; In -0.53 0.60 2.53; In -0.47 -1.93 -1.96; In -2.73 0.59 -0.30; O -2.01 1.54 1.39; O -1.56 -1.40 2.14; In -0.62 -2.88 0.99; O 0.86 1.58 -2.90; O 2.29 -0.83 -2.43", "imaginary_wavenumber_cm⁻¹": 1110}, "end": {"hydrogen_is": "a hydroxyl", "hydrogen": [{"nearest_O_Å": 0.989, "next_O_Å": 1.77, "between_those_O_Å": 2.65, "nearest_O's_metals": "In at 2.19 Å (6 O), In at 2.20 Å (6 O), In at 2.57 Å (5 O)", "Bader_charge_e": 0.61}]}, "end_over_the_start_eV": {"r²SCAN": 0.93, "HSE06": 0.87, "DD-PBE0": 0.88, "HISS": 0.81, "HSE06, relaxed": 0.84}, "barrier_eV": {"r²SCAN": 1.16, "HSE06": 1.16, "DD-PBE0": 1.17, "HISS": 1.21, "HSE06, relaxed": 1.16}, "barrier's_range_across_methods": {"eV": 0.05, "percent_of_their_mean": 4}, "zero-point_change_eV": -0.13, "rates": {"100 °C": {"prefactor_THz": 1300.0, "log10_of_the_rate_per_second": {"r²SCAN": -0.6, "HSE06": -0.6, "DD-PBE0": -0.7, "HISS": -1.2, "HSE06, relaxed": -0.6}, "range_in_decades": 0.6, "H's_rate_over_D's": 4.7}, "250 °C": {"prefactor_THz": 360.0, "log10_of_the_rate_per_second": {"r²SCAN": 3.4, "HSE06": 3.4, "DD-PBE0": 3.3, "HISS": 2.9, "HSE06, relaxed": 3.4}, "range_in_decades": 0.5, "H's_rate_over_D's": 2.9}, "400 °C": {"prefactor_THz": 190.0, "log10_of_the_rate_per_second": {"r²SCAN": 5.6, "HSE06": 5.6, "DD-PBE0": 5.5, "HISS": 5.2, "HSE06, relaxed": 5.6}, "range_in_decades": 0.4, "H's_rate_over_D's": 2.3}}}, {"hop": "the proton moves to another O", "saddles_on_the_way": 1, "H_moves_Å": [2.74], "film's_change": {"furthest_move": "In by 0.64 Å", "move_over_0.5_Å": "2 In and 1 O", "bonds_broken": "3 In–O"}, "saddle": {"its_unstable_mode_moves_most": "H", "hydrogen": [{"nearest_O_Å": 1.23, "next_O_Å": 1.24, "between_those_O_Å": 2.38, "nearest_O's_metals": "In at 2.12 Å (5 O), In at 2.22 Å (5 O), In at 2.24 Å (6 O)", "Bader_charge_e": 0.59}], "atoms_within_3.5_Å_of_the_moving_H_xyz": "H 0.00 0.00 0.00; O -0.03 0.98 -0.75; O 0.20 -0.46 1.13; In 1.72 1.13 0.64; In -1.63 1.47 0.72; O 2.45 -0.52 -0.55; O -0.09 -1.68 -2.08; O -2.58 -0.69 0.30; In 1.65 -2.18 0.64; In -1.67 -2.19 -0.86; O 0.18 2.52 1.43; O -0.50 -2.85 0.82; In -1.70 -1.46 2.12; In 0.09 1.94 -2.63; O -1.95 0.60 2.62; O 2.38 0.47 2.48", "imaginary_wavenumber_cm⁻¹": 1270}, "end": {"hydrogen_is": "a hydroxyl", "hydrogen": [{"nearest_O_Å": 1.002, "next_O_Å": 1.58, "between_those_O_Å": 2.57, "nearest_O's_metals": "In at 2.20 Å (6 O), In at 2.30 Å (5 O), In at 2.43 Å (6 O), In at 2.47 Å (6 O)", "Bader_charge_e": 0.61}]}, "end_over_the_start_eV": {"r²SCAN": 0.46, "HSE06": 0.37, "DD-PBE0": 0.38, "HISS": 0.28, "HSE06, relaxed": 0.36}, "barrier_eV": {"r²SCAN": 1.21, "HSE06": 1.25, "DD-PBE0": 1.25, "HISS": 1.36, "HSE06, relaxed": 1.25}, "barrier's_range_across_methods": {"eV": 0.16, "percent_of_their_mean": 12}, "zero-point_change_eV": -0.13, "rates": {"100 °C": {"prefactor_THz": 4000.0, "log10_of_the_rate_per_second": {"r²SCAN": -0.7, "HSE06": -1.3, "DD-PBE0": -1.3, "HISS": -2.8, "HSE06, relaxed": -1.3}, "range_in_decades": 2.1, "H's_rate_over_D's": 7.0}, "250 °C": {"prefactor_THz": 760.0, "log10_of_the_rate_per_second": {"r²SCAN": 3.3, "HSE06": 2.8, "DD-PBE0": 2.8, "HISS": 1.8, "HSE06, relaxed": 2.8}, "range_in_decades": 1.5, "H's_rate_over_D's": 3.3}, "400 °C": {"prefactor_THz": 370.0, "log10_of_the_rate_per_second": {"r²SCAN": 5.5, "HSE06": 5.2, "DD-PBE0": 5.2, "HISS": 4.4, "HSE06, relaxed": 5.2}, "range_in_decades": 1.2, "H's_rate_over_D's": 2.5}}}]}, {"charge": "−1", "start": {"hydrogen_is": "H on metal", "hydrogen": [{"nearest_O_Å": 2.402, "its_metals": "In at 1.82 Å (6 O), In at 1.90 Å (5 O)", "Bader_charge_e": -0.4}]}, "search": "22 relaxations at neighbouring places, 14 NEBs and 17 saddles", "ionising": "It can give electrons to the conduction band, as it becomes a hydroxyl. In r²SCAN the lowest such way found has its top 0.51 eV over the start. That is only an upper bound, and has no rate, since the band lies well over its true edge at this k-point. That way is lower than any hop that was found at this charge, so in r²SCAN it would probably ionise first.", "hops": [{"hop": "H moves among the metals", "saddles_on_the_way": 1, "H_moves_Å": [2.74], "film's_change": {"furthest_move": "O by 1.19 Å", "move_over_0.5_Å": "5 O", "bonds_broken": "4 In–O", "bonds_made": "4 In–O"}, "saddle": {"its_unstable_mode_moves_most": "H", "hydrogen": [{"nearest_O_Å": 2.35, "its_metals": "In at 1.83 Å (5 O), In at 2.29 Å (5 O)", "Bader_charge_e": -0.36}], "atoms_within_3.5_Å_of_the_moving_H_xyz": "H 0.00 0.00 0.00; In -1.51 -0.80 -0.67; In 0.03 2.23 0.51; O 1.75 0.19 -1.56; O 0.17 -1.65 1.67; O -1.97 1.38 0.08; O 0.06 1.39 2.33; In 2.72 0.32 0.41; O -0.26 -2.08 -1.95; O -1.36 0.47 -2.62; O -0.14 2.61 -1.54; In 0.64 1.16 -2.91; O 2.79 -1.71 -0.03; In 1.21 -3.06 0.61; O 2.32 2.46 0.25; In 1.94 -1.83 -2.18", "imaginary_wavenumber_cm⁻¹": 56}, "end": {"hydrogen_is": "H on metal", "hydrogen": [{"nearest_O_Å": 2.255, "its_metals": "In at 1.72 Å (4 O)", "Bader_charge_e": -0.34}]}, "end_over_the_start_eV": {"r²SCAN": 0.47, "HSE06": 0.55, "DD-PBE0": 0.54, "HISS": 0.64, "HSE06, relaxed": 0.57}, "barrier_eV": {"r²SCAN": 0.88, "HSE06": 0.95, "DD-PBE0": 0.95, "HISS": 1.08, "HSE06, relaxed": 0.97}, "barrier's_range_across_methods": {"eV": 0.2, "percent_of_their_mean": 21}, "zero-point_change_eV": -0.06, "rates": {"100 °C": {"prefactor_THz": 33.0, "log10_of_the_rate_per_second": {"HSE06": 0.6, "DD-PBE0": 0.7, "HISS": -1.1, "HSE06, relaxed": 0.4}, "range_in_decades": 1.7, "H's_rate_over_D's": 1.3}, "250 °C": {"prefactor_THz": 23.0, "log10_of_the_rate_per_second": {"HSE06": 4.2, "DD-PBE0": 4.2, "HISS": 3.0, "HSE06, relaxed": 4.0}, "range_in_decades": 1.2, "H's_rate_over_D's": 1.2}, "400 °C": {"prefactor_THz": 20.0, "log10_of_the_rate_per_second": {"HSE06": 6.2, "DD-PBE0": 6.2, "HISS": 5.2, "HSE06, relaxed": 6.0}, "range_in_decades": 1.0, "H's_rate_over_D's": 1.1}}, "notes": ["At the saddle, in r²SCAN, the highest filled level lies over the conduction edge or within 0.3 eV of it, so in a larger cell the band may take its electrons."]}, {"hop": "H moves among the metals", "saddles_on_the_way": 1, "H_moves_Å": [3.78], "film's_change": {"furthest_move": "O by 1.36 Å", "move_over_0.5_Å": "4 O", "bonds_broken": "3 In–O", "bonds_made": "4 In–O"}, "saddle": {"its_unstable_mode_moves_most": "H", "hydrogen": [{"nearest_O_Å": 2.157, "its_metals": "In at 1.96 Å (6 O), In at 2.07 Å (6 O), In at 2.10 Å (5 O)", "Bader_charge_e": -0.44}], "atoms_within_3.5_Å_of_the_moving_H_xyz": "H 0.00 0.00 0.00; In -0.13 -0.94 1.71; In 1.04 1.76 -0.32; In -1.63 -0.03 -1.32; O 0.84 0.35 -1.96; O -1.93 -1.11 0.39; O 1.70 0.41 1.51; O -1.48 1.96 -0.51; In 1.06 -1.85 -1.57; O 0.75 -2.62 0.65; O -1.56 0.52 2.58; O 2.92 -1.37 -0.60; O 0.60 2.87 1.56; In -1.62 2.48 1.65", "imaginary_wavenumber_cm⁻¹": 211}, "end": {"hydrogen_is": "H on metal", "hydrogen": [{"nearest_O_Å": 2.267, "its_metals": "In at 1.83 Å (5 O), In at 1.93 Å (5 O)", "Bader_charge_e": -0.43}]}, "end_over_the_start_eV": {"r²SCAN": 0.38, "HSE06": 0.55, "DD-PBE0": 0.53, "HISS": 0.77, "HSE06, relaxed": 0.59}, "barrier_eV": {"r²SCAN": 0.94, "HSE06": 1.12, "DD-PBE0": 1.1, "HISS": 1.44, "HSE06, relaxed": 1.14}, "barrier's_range_across_methods": {"eV": 0.49, "percent_of_their_mean": 43}, "zero-point_change_eV": -0.1, "rates": {"100 °C": {"prefactor_THz": 240.0, "log10_of_the_rate_per_second": {"HSE06": -0.7, "DD-PBE0": -0.5, "HISS": -5.0, "HSE06, relaxed": -1.0}, "range_in_decades": 4.5, "H's_rate_over_D's": 1.4}, "250 °C": {"prefactor_THz": 150.0, "log10_of_the_rate_per_second": {"HSE06": 3.4, "DD-PBE0": 3.5, "HISS": 0.3, "HSE06, relaxed": 3.2}, "range_in_decades": 3.2, "H's_rate_over_D's": 1.3}, "400 °C": {"prefactor_THz": 120.0, "log10_of_the_rate_per_second": {"HSE06": 5.7, "DD-PBE0": 5.8, "HISS": 3.3, "HSE06, relaxed": 5.6}, "range_in_decades": 2.5, "H's_rate_over_D's": 1.2}}, "notes": ["At the saddle, in r²SCAN, the highest filled level lies over the conduction edge or within 0.3 eV of it, so in a larger cell the band may take its electrons."]}]}], "note_on_the_runs": "A run of rough relaxations has up to four, with the time of all and the steps of the longest.", "run_times": ["rough r²SCAN relaxations of a search, in our DFT code, 11 runs (151 atoms): 291 to 2,714 s each on 4 vCPUs (AMD EPYC, Intel Xeon).", "rough r²SCAN bands, with their saddles and descents, in our DFT code, 40 runs (151 atoms): 147 to 5,318 s each on 4 vCPUs (AMD EPYC, Intel Xeon).", "r²SCAN saddle search and single point, in our DFT code, 6 runs (151 atoms): 156 to 851 s each on 8 vCPUs (AMD EPYC, Intel Xeon).", "single points in HSE06, DD-PBE0, HISS, with the search for lower states, in our DFT code, 9 runs (151 atoms): 539 to 1,375 s each on 16 vCPUs (AMD EPYC, Intel Xeon).", "HSE06 saddle search and single point, in our DFT code, 5 runs (151 atoms): 627 to 1,042 s each on 16 vCPUs (AMD EPYC, Intel Xeon).", "r²SCAN relaxation and single point, in our DFT code, 5 runs (151 atoms): 126 to 337 s each on 8 vCPUs (AMD EPYC, Intel Xeon).", "HSE06 relaxation and single point, in our DFT code, 5 runs (151 atoms): 319 to 641 s each on 16 vCPUs (AMD EPYC, Intel Xeon).", "the whole cell's rough r²SCAN force constants, by finite differences, in our DFT code, 7 runs (151 atoms): 146 to 167 s each on one H100.", "single points in HSE06, DD-PBE0, HISS, with the search for lower states, in our DFT code (151 atoms): 1,651 s on 32 vCPUs (Intel Xeon)."]}